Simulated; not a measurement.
{"what": "Modifying a surface, as before an etch: S replaced by F, on a monolayer of MoS₂", "coverage": "4 exchanges in the cell, which is 2.9 per nm², or 1/4 for each (1×1) cell of the unreconstructed face", "series": "The coverage changes, through 2, 4, 8, 12 and 16 in the cell.", "method": "Plane-wave PAW DFT in our DFT code, with a smooth cutoff centred on 570 eV, a Γ-centred 3×3 mesh, a dipole correction, and Gaussian smearing of 0.02 eV, extrapolated to zero. Slabs and gases were relaxed in r²SCAN+rVV10. RPBE, rev-vdW-DF2 and HSE06 are single points on the r²SCAN+rVV10 structures and lattice, and of those only rev-vdW-DF2 has dispersion. The cell keeps the untreated lattice, so a modified layer can be strained. Energies have no zero-point, thermal or spin–orbit terms, and none is a barrier. Each slab's energy had a search for lower electronic states, spin-polarised ones included (a lighter one in HSE06). Each gas is the lowest of a few shapes, in each functional's own lowest spin, which needn't be the measured ground state.", "starting_surface": "Mo₁₆S₃₂, over 139.5 Å². The sheet has the bulk crystal's lattice, and its lowest plane of atoms is held.", "search": "Basin hopping with short anneals, on the learned potentials PET-MAD-XS and PET-MAD-S (1.6), which have no spin, tried 11,507 structures, with the added atoms on the surface, in its bonds and beneath it. The lowest structures with other added elements were also tried here, first on a learned potential. The surface's own atoms could move, but none was added or lost beyond the exchange, which fixes only the net composition. A structure didn't count if a molecule had come off, if two like added atoms had bonded, if one lay among the held atoms, or if it stood over 6 Å above the starting top. DFT calculated 16 of them and relaxed 14, with PET-MAD-S choosing the optimiser's steps. DFT ranked them without spin, apart from the few that had a search for lower states, and then tried 8 of the others again with spin. The lowest in this cell needn't be the real surface's form, nor one that it can reach.", "known_errors": "This surface's values haven't been checked against measurements. On elemental metals, r²SCAN+rVV10 overbound 14 measured adatoms by a mean 12% of their bonds (0.41 eV), and RPBE erred by 5%. Against nine measured enthalpies of reactions among main-group gases, the bare electronic energies were off by a mean 2% (0.16 eV) in r²SCAN+rVV10, 8% in RPBE, 5% in rev-vdW-DF2 and 2% in HSE06. Against four of tungsten's fluorides, which also lack spin–orbit coupling, r²SCAN+rVV10 overbound by a mean 7% (0.9 eV). Removal energies haven't been checked against measurements, and aren't etch rates. They can jump by several eV between coverages, with how well the hole heals. Of about 1,600 whose remaining atoms another calculation also reached, a fifth were over 10% lower with the rest in its lowest known form. RPBE's removal energies can be far below the others'. In one test each on Si, TiN and HfO₂, relaxing the slabs in RPBE at its own volume raised them by 1, 5 and 19% (up to 0.65 eV), which closed under a fifth of that difference. A second search, twice as hard and from another seed, ended over 0.05 eV a cell above or below the first in 3 of 78 plain overlayers, and in 33 of 76 rebuilt layers. Those 33 differed by a median 3% of the mean reaction energy (0.04 eV), and four by over 10%. On the same structures and one k-point, VASP differed from our DFT code by a mean 0.7% in both 173 reaction energies (0.01 eV) and 100 removal energies (0.03 eV).", "lowest_structure_in_r²SCAN+rVV10": "The added atoms lie on the surface, and break none of its back bonds.", "reaction_energies_eV (negative is downhill)": [{"reaction": "S(surface) + HF(g) + 1/2 H₂(g) → F(surface) + H₂S(g)", "mean_from_the_starting_surface": {"r²SCAN+rVV10": 1.97, "RPBE": 1.86, "rev-vdW-DF2": 2.13, "HSE06": 2.13}, "methods_on_its_sign": "they agree", "mean_from_2_to_4_in_the_cell": {"r²SCAN+rVV10": 1.96, "RPBE": 1.77, "rev-vdW-DF2": 2.01, "HSE06": 2.14}}, {"reaction": "S(surface) + 1/2 F₂(g) → F(surface) + 1/2 S₂(g)", "mean_from_the_starting_surface": {"r²SCAN+rVV10": -0.02, "RPBE": -0.07, "rev-vdW-DF2": 0.18, "HSE06": 0.17}, "methods_on_its_sign": "they disagree"}], "taking_off_an_atom": {"about": "The energy to take one atom of the surface into the gas, alone or with ligands from within 5 Å. PET-MAD-S ranked up to 12 unlike atoms that have enough within that reach, mostly with only their own and the nearest others, and DFT relaxed what the easiest of those left behind. That had no further search, so each value is an upper bound on its reaction's energy in this cell. A lone atom was taken from a modified site. Bonds and moves are net changes, since a like atom can drop into the hole. Only these products were tried.", "from_the_starting_surface": [{"leaves_as": "S(g)", "its_unpaired_electrons_in_r²SCAN+rVV10": 2, "energy_eV": {"r²SCAN+rVV10": 6.11, "RPBE": 5.17, "rev-vdW-DF2": 6.06, "HSE06": 5.93}, "methods_on_the_sign": "they agree", "bonds_cut": {"Mo–S": 3}, "atoms_tried": 1, "largest_move_of_the_rest_Å": 0.07}]}, "the_modified_layer": {"about": "All in r²SCAN+rVV10, as means over each group. For the surface's own atoms, two numbers are the values before and after the modification. Bonds are judged by distance. A back bond joins two of the starting surface's atoms, other than H and terminal groups, and counts as broken once it's 25% longer or another atom has gone into it. ICOHP (more negative for a stronger covalent bond, and not a bond energy) and the bond order ICOBI come from our DFT code's own, still provisional projection, and compare only between bonds of the same elements. Bader's charges are left out where their basins are in doubt. Löwdin's depend on the projection, and show only trends.", "added_atoms": [{"atoms": "2 F, bonded to 2 Mo", "height_over_those_Å": 1.4, "Bader_charge_e": -0.72, "Löwdin_charge_e": -0.49, "F–Mo": {"length_Å": 2.144, "range_Å": [2.08, 2.23], "ICOHP_eV": -2.55, "ICOBI": 0.31}}, {"atoms": "2 F, bonded to 3 Mo", "height_over_those_Å": 1.27, "Bader_charge_e": -0.71, "Löwdin_charge_e": -0.47, "F–Mo": {"length_Å": 2.238, "range_Å": [2.18, 2.38], "ICOHP_eV": -1.92, "ICOBI": 0.23}}], "lowest_and_highest_added_atom_over_the_starting_top_Å": [-0.32, -0.1], "mean_distance_to_the_nearest_like_added_atom_Å": {"F": 3.43}, "the_surface's_atoms": [{"atoms": "7 Mo, bonded to 1 F of the added atoms", "rise_Å": -0.01, "Bader_charge_e": [1.33, 1.36], "change_of_Löwdin_charge_e": 0.11, "size_of_the_Hirshfeld_moment_μB": [0, 0.06], "back_bonds_an_atom": {"before": 6.0, "kept": 5.0, "lost_in_the_exchange": 1.0}, "kept_back_bonds": {"to": "S", "length_Å": [2.403, 2.4], "ICOHP_eV": [-3.46, -3.51], "ICOBI": [0.652, 0.673]}}, {"atoms": "1 Mo, bonded to 3 F of the added atoms", "rise_Å": -0.02, "Bader_charge_e": [1.33, 1.49], "change_of_Löwdin_charge_e": 0.34, "size_of_the_Hirshfeld_moment_μB": [0, 0.84], "back_bonds_an_atom": {"before": 6.0, "kept": 3.0, "lost_in_the_exchange": 3.0}, "kept_back_bonds": {"to": "S", "length_Å": [2.403, 2.392], "ICOHP_eV": [-3.46, -3.64], "ICOBI": [0.652, 0.721]}}], "broken_back_bonds_in_the_cell": 0, "the_cell's_net_and_summed_absolute_moments_μB": {"after": [-0.0, 2.6]}}, "levels_eV": {"about": "The edges are the highest filled and lowest empty levels on the mesh, from the vacuum over the top face.", "edges": {"r²SCAN+rVV10": {"before": {"whole_slab": [-6.16, -4.4]}, "after": {"whole_slab": [-5.09, -4.66]}}, "HSE06": {"before": {"whole_slab": [-6.38, -4.23]}, "after": {"whole_slab": [-5.39, -4.48]}}}, "rise_of_the_vacuum_level_over_the_held_atoms'_potential": {"r²SCAN+rVV10": 0.12, "RPBE": 0.12, "rev-vdW-DF2": 0.12, "HSE06": 0.13}}, "other_structures": {"others_that_r²SCAN+rVV10_relaxed_to_within_0.01_to_0.2_eV_a_cell": 4, "some_with_other_sites_or_bonds (which needn't be the next lowest)": [{"r²SCAN+rVV10_energy_above_this_one_eV_a_cell": 0.03, "added_atoms": "4 F bonded to 3 Mo. Broken bonds of the surface's own: 0."}, {"r²SCAN+rVV10_energy_above_this_one_eV_a_cell": 0.95, "added_atoms": "2 F bonded to 1 Mo; 2 F bonded to 3 Mo. Broken bonds of the surface's own: 1. New ones: 1."}]}, "structure": {"about": "Relaxed in r²SCAN+rVV10, in Cartesian Å, and without its 0 deepest atoms.", "cell": [[12.693, 0.0, 0.0], [-6.346, 10.992, 0.0], [0.0, 0.0, 23.0]], "added": ["F 2.68 3.41 5.02", "F 1.93 6.05 4.89", "F -0.14 3.60 4.84", "F 7.93 6.37 4.80"], "others": ["S 9.51 3.68 5.13", "S 4.73 0.95 5.13", "S 3.15 9.11 5.12", "S -1.55 6.39 5.12", "S 4.77 6.37 5.12", "S 7.93 0.92 5.12", "S 11.12 0.93 5.12", "S 6.35 9.12 5.12", "S -3.18 9.12 5.11", "S 0.01 9.10 5.11", "S 6.28 3.70 5.11", "S 1.55 0.92 5.10", "Mo 4.75 10.07 3.58", "Mo 6.33 1.84 3.58", "Mo 3.14 1.85 3.58", "Mo -1.59 10.08 3.58", "Mo 9.52 1.84 3.57", "Mo 1.59 10.06 3.57", "Mo -4.77 10.06 3.57", "Mo 3.20 7.30 3.56", "Mo -1.63 4.59 3.55", "Mo 7.93 4.57 3.55", "Mo -0.01 1.84 3.55", "Mo -3.17 7.31 3.55", "Mo 6.35 7.32 3.55", "Mo 1.66 4.48 3.54", "Mo -0.05 7.32 3.49", "Mo 4.79 4.63 3.47", "S 7.93 6.41 2.01", "S 7.93 0.92 2.01", "S 6.35 3.67 2.01", "S 4.76 6.41 2.01", "S 9.52 3.67 2.01", "S -1.59 6.41 2.01", "S 0.00 9.16 2.01", "S 3.17 9.16 2.01", "S 1.59 6.41 2.01", "S -3.17 9.16 2.01", "S 6.35 9.16 2.01", "S 3.17 3.67 2.01", "S 4.76 0.92 2.01", "S 11.10 0.92 2.01", "S 0.00 3.67 2.01", "S 1.59 0.92 2.00"]}, "run_times": ["r²SCAN+rVV10 relaxation of the starting surface in our DFT code, with other functionals' single points (48 atoms): 445 s on 16 vCPUs (AMD EPYC).", "r²SCAN+rVV10 relaxations of a gas in our DFT code, with other functionals' single points, 6 runs (1 to 3 atoms): 29 to 1,851 s each on 8 vCPUs (AMD EPYC).", "relaxations with the treatment undone, on the learned potential PET-MAD-S (1.6): 40 s on 16 vCPUs (Intel Xeon 6975P-C).", "r²SCAN+rVV10 relaxations of the surfaces that products leave behind, in our DFT code, with other functionals' single points (47 atoms): 593 s on 16 vCPUs (AMD EPYC).", "HSE06 single points in our DFT code, from r²SCAN+rVV10's states (47 atoms): 60 s on one H100.", "basin hopping on the learned potentials PET-MAD-XS and PET-MAD-S (1.6), 2 runs (48 atoms): 652 to 744 s each on 16 vCPUs (AMD EPYC).", "r²SCAN+rVV10 relaxations of a coverage's candidates in our DFT code, with other functionals' single points, 2 runs (48 atoms): 23,616 to 34,759 s each on 16 vCPUs (AMD EPYC 9755, Intel Xeon).", "relaxations with a learned potential, and not DFT (48 atoms): 2 s on one shared H100.", "a look for atoms to remove, on the learned potential PET-MAD-S (1.6): 2 s on 16 vCPUs (Intel Xeon).", "HSE06 single points in our DFT code, from r²SCAN+rVV10's states (48 atoms): 2,199 s on 32 vCPUs (Intel Xeon)."]}